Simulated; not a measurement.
{"formula": "In7GaO12", "space_group": "C2/c", "property": "infrared spectrum", "method": {"name": "r²SCAN, from the harmonic vibrations at Γ and the Born charges", "program": "dft", "known_error": "In our tests of r²SCAN on 200 measured infrared and Raman lines of 41 crystals, half of the frequencies were within 1.6% and nine in ten within 7%, soft ones worst, but no intensity was compared with a measurement."}, "notes": ["By symmetry, the optical modes are 26Ag + 28Bg, seen in Raman spectra alone; and 31Au + 32Bu, seen in infrared spectra alone.", "The lines are at their harmonic, transverse frequencies. Stability away from Γ wasn't calculated. Intensities are areas, averaged over directions and for a mole of the formula as it's written. A relative one has the largest as 100, and is null where symmetry forbids the line. Brackets give the direction of the field that is absorbed. Only the main shares of the kinetic energy are given. A line with no motion named may still stretch bonds.", "The remaining notes are on the crystal's structure and ground state.", "The gap of an oxide of Zn, Cd, In or tetravalent Sn in r²SCAN is often half the real one."], "caution": "Some of these results are doubtful; see the notes after them.", "structure": {"cell": {"a": 14.171, "b": 10.045, "c": 10.043, "beta": 134.84}, "sites": [["In", "4a", 0, 0, 0], ["In", "4e", 0, 0.2204, 0.25], ["In", "4e", 0, 0.7093, 0.25], ["In", "8f", 0.2148, 0.2512, 0.7178], ["In", "8f", 0.2446, 0.4973, 0.5299], ["Ga", "4b", 0, 0.5, 0], ["O", "8f", 0.0841, 0.3729, 0.4545], ["O", "8f", 0.098, 0.1341, 0.7419], ["O", "8f", 0.1269, 0.3665, 0.0392], ["O", "8f", 0.1336, 0.4155, 0.7617], ["O", "8f", 0.1346, 0.1396, 0.2293], ["O", "8f", 0.1398, 0.0983, 0.5065]], "relaxed_in": "r²SCAN", "starting_structure": "an ordered model of a disordered alloy, made by putting other elements into a structure from the Materials Project or the Crystallography Open Database and relaxing it with the learned potential PET-OMat"}, "values": {"infrared_active_lines": 63, "strongest_line_cm-1": 368, "its_intensity_km_per_mol": 1879, "total_intensity_km_per_mol": 12860, "highest_polar_longitudinal_frequency_cm-1": 629, "lines": [{"frequency_cm-1": 98, "symmetry": "Au (∥ b)", "relative_intensity": 0, "raman_active": false, "kinetic_energy": "In 92%"}, {"frequency_cm-1": 105, "symmetry": "Bu (⊥ b)", "relative_intensity": 0, "raman_active": false, "kinetic_energy": "In 85%"}, {"frequency_cm-1": 108, "symmetry": "Bg", "relative_intensity": null, "raman_active": true, "kinetic_energy": "In 94%"}, {"frequency_cm-1": 109, "symmetry": "Ag", "relative_intensity": null, "raman_active": true, "kinetic_energy": "In 94%"}, {"frequency_cm-1": 109, "symmetry": "Bg", "relative_intensity": null, "raman_active": true, "kinetic_energy": "In 94%"}, {"frequency_cm-1": 109, "symmetry": "Bu (⊥ b)", "relative_intensity": 0, "raman_active": false, "kinetic_energy": "In 83%"}, {"frequency_cm-1": 115, "symmetry": "Au (∥ b)", "relative_intensity": 0, "raman_active": false, "kinetic_energy": "In 84%"}, {"frequency_cm-1": 118, "symmetry": "Bg", "relative_intensity": null, "raman_active": true, "kinetic_energy": "In 94%"}, {"frequency_cm-1": 120, "symmetry": "Ag", "relative_intensity": null, "raman_active": true, "kinetic_energy": "In 93%"}, {"frequency_cm-1": 121, "symmetry": "Au (∥ b)", "relative_intensity": 0, "raman_active": false, "kinetic_energy": "In 85%"}, {"frequency_cm-1": 121, "symmetry": "Bg", "relative_intensity": null, "raman_active": true, "kinetic_energy": "In 92%"}, {"frequency_cm-1": 125, "symmetry": "Bu (⊥ b)", "relative_intensity": 0, "raman_active": false, "kinetic_energy": "In 90%"}, {"frequency_cm-1": 125, "symmetry": "Au (∥ b)", "relative_intensity": 0, "raman_active": false, "kinetic_energy": "In 76%, Ga 17%"}, {"frequency_cm-1": 133, "symmetry": "Au (∥ b)", "relative_intensity": 0, "raman_active": false, "kinetic_energy": "In 58%, Ga 37%"}, {"frequency_cm-1": 135, "symmetry": "Bu (⊥ b)", "relative_intensity": 0, "raman_active": false, "kinetic_energy": "In 69%, Ga 25%"}, {"frequency_cm-1": 140, "symmetry": "Ag", "relative_intensity": null, "raman_active": true, "kinetic_energy": "In 91%"}, {"frequency_cm-1": 149, "symmetry": "Ag", "relative_intensity": null, "raman_active": true, "kinetic_energy": "In 92%"}, {"frequency_cm-1": 150, "symmetry": "Bg", "relative_intensity": null, "raman_active": true, "kinetic_energy": "In 93%"}, {"frequency_cm-1": 151, "symmetry": "Bg", "relative_intensity": null, "raman_active": true, "kinetic_energy": "In 93%"}, {"frequency_cm-1": 154, "symmetry": "Bu (⊥ b)", "relative_intensity": 0, "raman_active": false, "kinetic_energy": "In 89%"}, {"frequency_cm-1": 155, "symmetry": "Bu (⊥ b)", "relative_intensity": 0, "raman_active": false, "kinetic_energy": "In 87%"}, {"frequency_cm-1": 155, "symmetry": "Au (∥ b)", "relative_intensity": 0, "raman_active": false, "kinetic_energy": "In 93%"}, {"frequency_cm-1": 156, "symmetry": "Bu (⊥ b)", "relative_intensity": 0, "raman_active": false, "kinetic_energy": "In 89%"}, {"frequency_cm-1": 160, "symmetry": "Au (∥ b)", "relative_intensity": 0, "raman_active": false, "kinetic_energy": "In 70%, Ga 26%"}, {"frequency_cm-1": 160, "symmetry": "Bu (⊥ b)", "relative_intensity": 0, "raman_active": false, "kinetic_energy": "In 72%, Ga 24%"}, {"frequency_cm-1": 166, "symmetry": "Ag", "relative_intensity": null, "raman_active": true, "kinetic_energy": "In 89%"}, {"frequency_cm-1": 167, "symmetry": "Ag", "relative_intensity": null, "raman_active": true, "kinetic_energy": "In 90%"}, {"frequency_cm-1": 180, "symmetry": "Bu (⊥ b)", "relative_intensity": 0, "raman_active": false, "kinetic_energy": "In 75%, Ga 19%"}, {"frequency_cm-1": 183, "symmetry": "Au (∥ b)", "relative_intensity": 0, "raman_active": false, "kinetic_energy": "In 75%, Ga 19%"}, {"frequency_cm-1": 191, "symmetry": "Bu (⊥ b)", "relative_intensity": 0, "raman_active": false, "kinetic_energy": "In 53%, Ga 38%"}, {"frequency_cm-1": 200, "symmetry": "Au (∥ b)", "relative_intensity": 0, "raman_active": false, "kinetic_energy": "In 72%, Ga 21%"}, {"frequency_cm-1": 201, "symmetry": "Bg", "relative_intensity": null, "raman_active": true, "kinetic_energy": "In 89%"}, {"frequency_cm-1": 205, "symmetry": "Ag", "relative_intensity": null, "raman_active": true, "kinetic_energy": "In 89%"}, {"frequency_cm-1": 208, "symmetry": "Bg", "relative_intensity": null, "raman_active": true, "kinetic_energy": "In 89%"}, {"frequency_cm-1": 211, "symmetry": "Au (∥ b)", "relative_intensity": 1, "raman_active": false, "kinetic_energy": "In 80%"}, {"frequency_cm-1": 215, "symmetry": "Bg", "relative_intensity": null, "raman_active": true, "kinetic_energy": "In 93%"}, {"frequency_cm-1": 215, "symmetry": "Ag", "relative_intensity": null, "raman_active": true, "kinetic_energy": "In 93%"}, {"frequency_cm-1": 216, "symmetry": "Bg", "relative_intensity": null, "raman_active": true, "kinetic_energy": "In 93%"}, {"frequency_cm-1": 218, "symmetry": "Au (∥ b)", "relative_intensity": 0, "raman_active": false, "kinetic_energy": "In 57%, Ga 34%"}, {"frequency_cm-1": 225, "symmetry": "Bu (⊥ b)", "relative_intensity": 1, "raman_active": false, "kinetic_energy": "In 73%, Ga 20%"}, {"frequency_cm-1": 228, "symmetry": "Bu (⊥ b)", "relative_intensity": 4, "raman_active": false, "kinetic_energy": "Ga 46%, In 45%"}, {"frequency_cm-1": 239, "symmetry": "Au (∥ b)", "relative_intensity": 0, "raman_active": false, "kinetic_energy": "Ga 59%, In 31%"}, {"frequency_cm-1": 268, "symmetry": "Bu (⊥ b)", "relative_intensity": 0, "raman_active": false, "kinetic_energy": "In 78%, Ga 16%"}, {"frequency_cm-1": 270, "symmetry": "Au (∥ b)", "relative_intensity": 0, "raman_active": false, "kinetic_energy": "In 70%, Ga 20%"}, {"frequency_cm-1": 276, "symmetry": "Bu (⊥ b)", "relative_intensity": 1, "raman_active": false, "kinetic_energy": "In 63%, Ga 28%"}, {"frequency_cm-1": 283, "symmetry": "Ag", "relative_intensity": null, "raman_active": true, "kinetic_energy": "O 95%"}, {"frequency_cm-1": 290, "symmetry": "Ag", "relative_intensity": null, "raman_active": true, "kinetic_energy": "O 96%"}, {"frequency_cm-1": 296, "symmetry": "Bg", "relative_intensity": null, "raman_active": true, "kinetic_energy": "O 93%"}, {"frequency_cm-1": 297, "symmetry": "Bg", "relative_intensity": null, "raman_active": true, "kinetic_energy": "O 97%"}, {"frequency_cm-1": 300, "symmetry": "Bu (⊥ b)", "relative_intensity": 30, "raman_active": false, "kinetic_energy": "O 85%"}, {"frequency_cm-1": 306, "symmetry": "Ag", "relative_intensity": null, "raman_active": true, "kinetic_energy": "O 95%", "motion": "stretches In–O"}, {"frequency_cm-1": 310, "symmetry": "Au (∥ b)", "relative_intensity": 30, "raman_active": false, "kinetic_energy": "O 82%"}, {"frequency_cm-1": 311, "symmetry": "Ag", "relative_intensity": null, "raman_active": true, "kinetic_energy": "O 96%", "motion": "stretches In–O"}, {"frequency_cm-1": 317, "symmetry": "Bg", "relative_intensity": null, "raman_active": true, "kinetic_energy": "O 96%", "motion": "stretches In–O"}, {"frequency_cm-1": 320, "symmetry": "Bu (⊥ b)", "relative_intensity": 51, "raman_active": false, "kinetic_energy": "O 85%", "motion": "stretches In–O"}, {"frequency_cm-1": 324, "symmetry": "Bg", "relative_intensity": null, "raman_active": true, "kinetic_energy": "O 95%", "motion": "stretches In–O"}, {"frequency_cm-1": 328, "symmetry": "Ag", "relative_intensity": null, "raman_active": true, "kinetic_energy": "O 96%", "motion": "stretches In–O"}, {"frequency_cm-1": 330, "symmetry": "Bu (⊥ b)", "relative_intensity": 9, "raman_active": false, "kinetic_energy": "O 92%", "motion": "stretches In–O"}, {"frequency_cm-1": 335, "symmetry": "Au (∥ b)", "relative_intensity": 4, "raman_active": false, "kinetic_energy": "O 92%", "motion": "stretches In–O"}, {"frequency_cm-1": 342, "symmetry": "Bu (⊥ b)", "relative_intensity": 25, "raman_active": false, "kinetic_energy": "O 89%", "motion": "stretches In–O"}, {"frequency_cm-1": 348, "symmetry": "Au (∥ b)", "relative_intensity": 86, "raman_active": false, "kinetic_energy": "O 87%", "motion": "stretches In–O"}, {"frequency_cm-1": 359, "symmetry": "Bu (⊥ b)", "relative_intensity": 66, "raman_active": false, "kinetic_energy": "O 91%", "motion": "stretches In–O"}, {"frequency_cm-1": 365, "symmetry": "Bg", "relative_intensity": null, "raman_active": true, "kinetic_energy": "O 95%", "motion": "stretches In–O"}, {"frequency_cm-1": 367, "symmetry": "Au (∥ b)", "relative_intensity": 12, "raman_active": false, "kinetic_energy": "O 97%"}, {"frequency_cm-1": 368, "symmetry": "Bu (⊥ b)", "relative_intensity": 100, "raman_active": false, "kinetic_energy": "O 86%", "motion": "stretches In–O"}, {"frequency_cm-1": 370, "symmetry": "Ag", "relative_intensity": null, "raman_active": true, "kinetic_energy": "O 94%", "motion": "stretches In–O"}, {"frequency_cm-1": 372, "symmetry": "Bg", "relative_intensity": null, "raman_active": true, "kinetic_energy": "O 94%", "motion": "stretches In–O"}, {"frequency_cm-1": 374, "symmetry": "Bu (⊥ b)", "relative_intensity": 18, "raman_active": false, "kinetic_energy": "O 93%", "motion": "stretches In–O"}, {"frequency_cm-1": 381, "symmetry": "Ag", "relative_intensity": null, "raman_active": true, "kinetic_energy": "O 95%", "motion": "stretches In–O"}, {"frequency_cm-1": 382, "symmetry": "Bu (⊥ b)", "relative_intensity": 28, "raman_active": false, "kinetic_energy": "O 94%", "motion": "stretches In–O"}, {"frequency_cm-1": 385, "symmetry": "Au (∥ b)", "relative_intensity": 4, "raman_active": false, "kinetic_energy": "O 94%", "motion": "stretches In–O"}, {"frequency_cm-1": 386, "symmetry": "Bg", "relative_intensity": null, "raman_active": true, "kinetic_energy": "O 94%", "motion": "stretches In–O"}, {"frequency_cm-1": 388, "symmetry": "Au (∥ b)", "relative_intensity": 56, "raman_active": false, "kinetic_energy": "O 92%", "motion": "stretches In–O"}, {"frequency_cm-1": 388, "symmetry": "Bu (⊥ b)", "relative_intensity": 23, "raman_active": false, "kinetic_energy": "O 95%"}, {"frequency_cm-1": 392, "symmetry": "Bg", "relative_intensity": null, "raman_active": true, "kinetic_energy": "O 95%", "motion": "stretches In–O"}, {"frequency_cm-1": 403, "symmetry": "Ag", "relative_intensity": null, "raman_active": true, "kinetic_energy": "O 94%", "motion": "stretches In–O"}, {"frequency_cm-1": 408, "symmetry": "Bu (⊥ b)", "relative_intensity": 63, "raman_active": false, "kinetic_energy": "O 92%", "motion": "stretches In–O"}, {"frequency_cm-1": 409, "symmetry": "Au (∥ b)", "relative_intensity": 3, "raman_active": false, "kinetic_energy": "O 94%", "motion": "stretches In–O"}, {"frequency_cm-1": 410, "symmetry": "Ag", "relative_intensity": null, "raman_active": true, "kinetic_energy": "O 93%", "motion": "stretches In–O"}, {"frequency_cm-1": 415, "symmetry": "Au (∥ b)", "relative_intensity": 0, "raman_active": false, "kinetic_energy": "O 95%", "motion": "stretches In–O"}, {"frequency_cm-1": 435, "symmetry": "Au (∥ b)", "relative_intensity": 11, "raman_active": false, "kinetic_energy": "O 93%", "motion": "stretches In–O"}, {"frequency_cm-1": 437, "symmetry": "Au (∥ b)", "relative_intensity": 1, "raman_active": false, "kinetic_energy": "O 92%", "motion": "stretches In–O"}, {"frequency_cm-1": 448, "symmetry": "Bg", "relative_intensity": null, "raman_active": true, "kinetic_energy": "O 96%", "motion": "stretches In–O"}, {"frequency_cm-1": 456, "symmetry": "Ag", "relative_intensity": null, "raman_active": true, "kinetic_energy": "O 95%", "motion": "stretches In–O"}, {"frequency_cm-1": 460, "symmetry": "Bg", "relative_intensity": null, "raman_active": true, "kinetic_energy": "O 95%", "motion": "stretches In–O"}, {"frequency_cm-1": 464, "symmetry": "Au (∥ b)", "relative_intensity": 0, "raman_active": false, "kinetic_energy": "O 95%", "motion": "stretches In–O"}, {"frequency_cm-1": 469, "symmetry": "Bg", "relative_intensity": null, "raman_active": true, "kinetic_energy": "O 93%", "motion": "stretches In–O"}, {"frequency_cm-1": 470, "symmetry": "Bu (⊥ b)", "relative_intensity": 2, "raman_active": false, "kinetic_energy": "O 98%", "motion": "stretches In–O"}, {"frequency_cm-1": 470, "symmetry": "Ag", "relative_intensity": null, "raman_active": true, "kinetic_energy": "O 93%", "motion": "stretches In–O"}, {"frequency_cm-1": 473, "symmetry": "Bu (⊥ b)", "relative_intensity": 2, "raman_active": false, "kinetic_energy": "O 97%", "motion": "stretches In–O"}, {"frequency_cm-1": 474, "symmetry": "Au (∥ b)", "relative_intensity": 0, "raman_active": false, "kinetic_energy": "O 97%", "motion": "stretches In–O"}, {"frequency_cm-1": 474, "symmetry": "Bg", "relative_intensity": null, "raman_active": true, "kinetic_energy": "O 93%", "motion": "stretches In–O"}, {"frequency_cm-1": 500, "symmetry": "Ag", "relative_intensity": null, "raman_active": true, "kinetic_energy": "O 98%", "motion": "stretches In–O"}, {"frequency_cm-1": 510, "symmetry": "Bg", "relative_intensity": null, "raman_active": true, "kinetic_energy": "O 98%", "motion": "stretches In–O"}, {"frequency_cm-1": 513, "symmetry": "Bg", "relative_intensity": null, "raman_active": true, "kinetic_energy": "O 99%", "motion": "stretches In–O"}, {"frequency_cm-1": 513, "symmetry": "Ag", "relative_intensity": null, "raman_active": true, "kinetic_energy": "O 99%", "motion": "stretches In–O"}, {"frequency_cm-1": 517, "symmetry": "Bu (⊥ b)", "relative_intensity": 5, "raman_active": false, "kinetic_energy": "O 96%", "motion": "stretches In–O"}, {"frequency_cm-1": 527, "symmetry": "Au (∥ b)", "relative_intensity": 7, "raman_active": false, "kinetic_energy": "O 96%", "motion": "stretches In–O"}, {"frequency_cm-1": 531, "symmetry": "Bg", "relative_intensity": null, "raman_active": true, "kinetic_energy": "O 98%", "motion": "stretches In–O"}, {"frequency_cm-1": 533, "symmetry": "Bu (⊥ b)", "relative_intensity": 8, "raman_active": false, "kinetic_energy": "O 96%", "motion": "stretches In–O"}, {"frequency_cm-1": 538, "symmetry": "Ag", "relative_intensity": null, "raman_active": true, "kinetic_energy": "O 97%", "motion": "stretches In–O"}, {"frequency_cm-1": 545, "symmetry": "Bg", "relative_intensity": null, "raman_active": true, "kinetic_energy": "O 97%", "motion": "stretches In–O"}, {"frequency_cm-1": 556, "symmetry": "Au (∥ b)", "relative_intensity": 0, "raman_active": false, "kinetic_energy": "O 97%", "motion": "stretches In–O"}, {"frequency_cm-1": 557, "symmetry": "Bu (⊥ b)", "relative_intensity": 5, "raman_active": false, "kinetic_energy": "O 97%", "motion": "stretches In–O"}, {"frequency_cm-1": 567, "symmetry": "Au (∥ b)", "relative_intensity": 3, "raman_active": false, "kinetic_energy": "O 97%", "motion": "stretches In–O"}, {"frequency_cm-1": 570, "symmetry": "Bu (⊥ b)", "relative_intensity": 2, "raman_active": false, "kinetic_energy": "O 97%", "motion": "stretches In–O"}, {"frequency_cm-1": 590, "symmetry": "Ag", "relative_intensity": null, "raman_active": true, "kinetic_energy": "O 100%", "motion": "stretches In–O"}, {"frequency_cm-1": 592, "symmetry": "Ag", "relative_intensity": null, "raman_active": true, "kinetic_energy": "O 100%", "motion": "stretches In–O"}, {"frequency_cm-1": 592, "symmetry": "Bu (⊥ b)", "relative_intensity": 6, "raman_active": false, "kinetic_energy": "O 97%", "motion": "stretches In–O"}, {"frequency_cm-1": 595, "symmetry": "Au (∥ b)", "relative_intensity": 3, "raman_active": false, "kinetic_energy": "O 96%", "motion": "stretches In–O"}, {"frequency_cm-1": 603, "symmetry": "Bu (⊥ b)", "relative_intensity": 5, "raman_active": false, "kinetic_energy": "O 96%", "motion": "stretches In–O"}, {"frequency_cm-1": 604, "symmetry": "Ag", "relative_intensity": null, "raman_active": true, "kinetic_energy": "O 99%", "motion": "stretches In–O"}, {"frequency_cm-1": 615, "symmetry": "Au (∥ b)", "relative_intensity": 0, "raman_active": false, "kinetic_energy": "O 97%", "motion": "stretches In–O"}, {"frequency_cm-1": 619, "symmetry": "Au (∥ b)", "relative_intensity": 2, "raman_active": false, "kinetic_energy": "O 97%", "motion": "stretches In–O"}, {"frequency_cm-1": 628, "symmetry": "Bg", "relative_intensity": null, "raman_active": true, "kinetic_energy": "O 97%", "motion": "stretches In–O"}, {"frequency_cm-1": 636, "symmetry": "Ag", "relative_intensity": null, "raman_active": true, "kinetic_energy": "O 97%", "motion": "stretches In–O"}, {"frequency_cm-1": 637, "symmetry": "Bg", "relative_intensity": null, "raman_active": true, "kinetic_energy": "O 97%", "motion": "stretches In–O"}]}, "ground_state": {"method": "r²SCAN", "program": "dft", "energy_above_hull_meV_per_atom": 19, "magnetic_order": "none"}, "notes_on_the_results": {"notes": ["The second strongest line, at 348 cm⁻¹, is 86% as strong as the strongest, so a small error could make them change places.", "The Born charges, as means over directions and each element's atoms, are 3.25 for In, 3.34 for Ga and −2.17 for O."]}, "run_times": {"this_property": ["r²SCAN DFPT Γ-point phonons, permittivity and Born charges with their ground state (40 atoms, 3×3×3 k-mesh, 3×3×3 k-mesh for the density and further k-points of its own for the field's response): 6.8 min on 16 vCPUs (AMD EPYC)."]}}